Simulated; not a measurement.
{"formula": "Cs2GeSe2S", "space_group": "C2/m", "property": "Bader charges", "method": {"name": "r²SCAN+rVV10, with Bader's analysis of the density", "program": "our DFT code", "known_error": "In our tests on over 100 crystals, our DFT code's and VASP's mean charges of an element differed by 0.01 e in the median, and by about 0.3 e at most, in perchlorates, where our DFT code's match a calculation with all the electrons."}, "notes": ["A Bader charge is not an oxidation state: in a salt it's usually smaller, and in an alloy it also counts how the atoms share the space.", "Our own script averages the atoms' charges, and gives any maximum of the density on a bond between two like atoms of a non-metal or metalloid to those atoms.", "The remaining notes are on the crystal's structure and ground state.", "The gap in r²SCAN+rVV10 is typically 20 to 30% too narrow, by our tests."], "values": {"mean_charges_e": {"Cs": 0.81, "Ge": 1.19, "Se": -0.93, "S": -0.94}, "mean_basin_volumes_Å3": {"Cs": 39.7, "Ge": 14.9, "Se": 43.5, "S": 34.0}}, "structure": {"cell": {"a": 14.146, "b": 7.319, "c": 10.244, "beta": 125.42}, "sites": [["Cs", "4i", 0.0806, 0, 0.3503], ["Cs", "4i", 0.291, 0, 0.1779], ["Ge", "4i", 0.388, 0, 0.8215], ["Se", "4i", 0.2066, 0, 0.7696], ["Se", "4i", 0.3964, 0, 0.6044], ["S", "4g", 0, 0.2703, 0]], "relaxed_in": "r²SCAN+rVV10", "starting_structure": "a calculated one from the Open Quantum Materials Database"}, "ground_state": {"method": "r²SCAN+rVV10", "program": "our DFT code", "energy_above_hull_meV_per_atom": 1, "magnetic_order": "none"}, "run_times": {"this_property": ["Our DFT code, r²SCAN+rVV10 single point with Bader charges (12 atoms, 100 k-points): 21 s on 16 vCPUs (Intel Xeon)."]}}